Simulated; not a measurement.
{"formula": "AgBiBr4", "space_group": "P2/m", "property": "Bader charges", "method": {"name": "r²SCAN+rVV10, with Bader's analysis of the density", "program": "our DFT code", "known_error": "In our tests on over 100 crystals, our DFT code's and VASP's mean charges of an element differed by 0.01 e in the median, and by about 0.3 e at most, in perchlorates, where our DFT code's match a calculation with all the electrons."}, "notes": ["A Bader charge is not an oxidation state: in a salt it's usually smaller, and in an alloy it also counts how the atoms share the space.", "Our own script averages the atoms' charges, and gives any maximum of the density on a bond between two like atoms of a non-metal or metalloid to those atoms.", "The values leave out spin–orbit coupling.", "The remaining notes are on the crystal's structure and ground state.", "r²SCAN+rVV10 puts Cu's and Ag's filled d levels too high, so such a compound's gap is typically 1 to 2 eV too narrow, and can close.", "With spin–orbit coupling a gap in r²SCAN+rVV10 is usually too narrow, so it needn't be nearer the real one than the gap without."], "values": {"mean_charges_e": {"Ag": 0.51, "Bi": 1.51, "Br": -0.51}, "mean_basin_volumes_Å3": {"Ag": 20.4, "Bi": 21.8, "Br": 35.7}}, "structure": {"cell": {"a": 6.743, "b": 4.128, "c": 7.175, "beta": 111.14}, "sites": [["Ag", "1a", 0, 0, 0], ["Bi", "1f", 0, 0.5, 0.5], ["Br", "2m", 0.2732, 0, 0.7449], ["Br", "2n", 0.2419, 0.5, 0.2474]], "relaxed_in": "r²SCAN+rVV10", "starting_structure": "a calculated one from the Alexandria database"}, "ground_state": {"method": "r²SCAN+rVV10", "program": "our DFT code", "energy_above_hull_meV_per_atom": 16, "magnetic_order": "none"}, "run_times": {"this_property": ["Our DFT code, r²SCAN+rVV10 single point with Bader charges (6 atoms, 210 k-points): 16 s on 4 vCPUs (Intel Xeon)."]}}